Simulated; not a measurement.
{"material": "amorphous SiO₂/largely crystalline HfO₂ with an oxide layer of 75% Po and 25% In", "family": "dipole layers between amorphous silica and largely crystalline hafnia", "design": {"dopant": "Po", "codopant": "In", "share": 25}, "added_cations_1e14_per_cm2": {"In": 1.81, "Po": 5.44}, "method": "Learned potentials made this structure. NEP89 quenched the two films, and PET-MAD relaxed them, and then, with every mass set to 25 u, melted the middle of the stack at 5000 K, held it at 3200 K for 4.5 ps, cooled it to 1400 K in 9 ps and then to 100 K, and relaxed it. r²SCAN at 500 eV (PAW, Γ point, dipole correction) then relaxed it for up to 12 steps, towards 0.12 eV/Å. Atoms tagged 0 stayed where the potentials put them, and those tagged 2 moved as one body. The undoped stacks' and crystalline oxides' values were calculated beforehand in the DFT code, with the same PAW files. A threshold shift is the vacuum step of a blank, which is the same stack with a layer of HfO₂, less this stack's.", "check_against_measurements": "This method missed its check: for six elements, differences between mean shifts were 0.32 V off, where 0.25 was allowed and predicting no change gives 0.44. That supports a large change's direction, and not its size. The other quantities are unchecked. No measured shift was compared for In. No measured shift was compared for Po.", "limits": "There is no silicon channel, gate metal or fixed charge, and the layer was put at the interface by hand. The potentials have no explicit long-range electrostatics. PET-MAD's energies favour large dipoles more than r²SCAN's do, so it probably exaggerates differences between layers. The slab's free faces can set its gap. The melt's height is fixed by an assumed volume for each oxide, which the added thickness mostly repeats.", "note": "This is one small glass. Its step scatters from glass to glass by 0.6 to 1.2 V, depending on the layer, so only the mean of many is a prediction. A state's shares are as the DFT code divides it among the atoms, and another division would give other shares.", "zero_of_the_shifts": "The blank only adds HfO₂ to HfO₂, which should shift nothing, yet its vacuum step lies 0.26 ± 0.05 V from that of the stack with no layer, for an unknown cause. So the zero of these shifts is unsure by about that much, and those from the blank were mostly more negative than the measured ones.", "threshold_shift_of_all_cells_V": {"mean": -0.716, "standard_error": 0.068, "cells": 125, "mean_from_the_stack_with_no_layer": -0.455}, "r2SCAN": {"vacuum_step_hafnia_less_silica_eV": -0.334, "slab_gap_eV": 3.081, "highest_filled_state_shares": {"O": 0.95, "Si": 0.0, "Hf": 0.04, "In": 0.0, "Po": 0.0}, "lowest_empty_state_shares": {"O": 0.49, "Si": 0.02, "Hf": 0.03, "In": 0.04, "Po": 0.42}, "threshold_shift_V": -0.4, "largest_force_left_eV_per_angstrom": 0.459, "dopants": {"In": {"effective_coordination_number": 5.84, "oxygen_bond_angstrom": 2.157, "share_of_its_oxygens_on_Si": 0.1, "share_of_its_oxygens_on_Hf": 0.6}, "Po": {"effective_coordination_number": 3.84, "oxygen_bond_angstrom": 2.084, "share_of_its_oxygens_on_Si": 0.38, "share_of_its_oxygens_on_Hf": 0.46}}, "Si_O_Si_bridges": 42, "oxygens_on_one_Si": 12, "O_O_bonds": 0}, "structure_from_the_learned_potentials": {"cell_angstrom": [10.5, 10.5, 30.0], "elements": "O O Si O O O O O O O Si O O O Si Si O O Si Si O O Si Si O O Si O Si Si O Si Si Si Si Si O Si Si O Si O Si O O O O O Si O O O O O O Si O O O O O O O Si O O Si O O O O O O Hf Hf Hf O O O Hf O O O O O Hf O O O Hf Hf Hf O O O Hf O O O O O Hf O O O O O O O Hf O O O O Hf O Hf O O Hf Hf O O O Hf O O O O O Hf O Hf Hf Hf Hf O Hf O O O Hf O Hf In O O Po Po Po Po Po O O O O O O O O Po In O O O O O", "tags": "10100010110100101111011010000011100011111111101011110000100000100001011122112221211122111112122221211212212122121111121221112222222111121112222111111111111111111111111", "positions_angstrom": [[8.503, 8.721, 10.366], [10.096, 2.97, 6.381], [1.105, 10.036, 11.624], [10.276, 7.886, 8.504], [8.275, 9.634, 7.861], [0.673, 5.413, 7.623], [8.326, 4.896, 10.695], [6.567, 9.819, 5.716], [1.141, 6.318, 10.066], [0.864, 1.003, 12.234], [7.968, 6.648, 6.73], [8.364, 7.648, 12.921], [10.433, 0.871, 7.926], [6.603, 4.826, 8.722], [4.758, 7.218, 10.924], [10.237, 1.318, 6.371], [3.768, 9.292, 14.459], [7.863, 10.153, 12.456], [6.602, 0.285, 13.288], [2.222, 5.47, 10.91], [8.426, 7.992, 5.874], [3.85, 2.067, 11.387], [4.188, 4.059, 15.713], [3.906, 7.888, 8.28], [3.551, 4.591, 14.284], [9.047, 0.356, 5.747], [1.273, 0.52, 8.757], [5.052, 3.951, 6.901], [8.095, 9.594, 6.248], [8.754, 8.41, 8.813], [5.862, 3.971, 11.087], [3.988, 9.27, 12.864], [3.107, 2.605, 10.088], [2.573, 0.771, 6.217], [4.541, 2.48, 7.352], [5.128, 10.182, 6.381], [2.568, 9.504, 12.094], [0.226, 2.373, 12.811], [8.757, 8.898, 11.964], [4.342, 8.336, 9.798], [6.767, 5.093, 10.316], [4.618, 7.835, 12.415], [2.005, 4.68, 13.815], [2.382, 4.021, 10.264], [1.778, 5.53, 12.458], [2.347, 10.496, 7.652], [6.596, 1.871, 12.877], [4.578, 6.407, 8.131], [9.069, 3.477, 10.323], [10.136, 3.209, 11.543], [6.23, 6.564, 10.764], [8.028, 2.256, 10.279], [7.896, 7.128, 8.299], [5.435, 1.147, 7.063], [3.135, 2.264, 6.555], [9.962, 4.317, 7.344], [9.715, 2.072, 14.075], [4.354, 2.448, 8.958], [2.32, 7.533, 8.041], [6.473, 6.124, 6.373], [8.878, 5.3, 6.62], [1.109, 0.936, 5.536], [3.701, 6.046, 10.796], [0.96, 6.769, 8.517], [9.624, 3.639, 8.79], [4.681, 8.892, 7.267], [5.628, 5.337, 7.524], [1.866, 1.814, 9.457], [3.78, 10.468, 5.457], [10.381, 9.101, 12.174], [8.291, 5.878, 15.041], [1.014, 9.996, 9.992], [5.813, 5.627, 22.532], [7.068, 2.125, 24.113], [8.701, 3.824, 19.258], [6.151, 2.15, 20.402], [8.536, 5.629, 22.719], [5.814, 2.126, 22.531], [5.776, 0.376, 24.488], [1.13, 5.39, 17.058], [5.774, 7.382, 24.488], [10.081, 2.182, 18.904], [4.681, 0.374, 20.851], [6.569, 7.75, 16.271], [0.521, 3.878, 24.48], [9.652, 7.378, 23.006], [7.484, 9.308, 18.43], [5.202, 10.306, 12.499], [7.236, 3.916, 20.73], [3.533, 0.437, 19.095], [0.852, 9.222, 20.393], [7.07, 9.124, 24.113], [9.892, 7.362, 20.721], [3.288, 2.128, 22.728], [5.816, 9.123, 22.53], [9.651, 3.878, 23.005], [0.522, 0.377, 24.481], [5.501, 5.04, 15.957], [8.538, 9.127, 22.72], [2.274, 2.1, 18.802], [10.194, 3.851, 16.753], [4.4, 7.38, 23.018], [10.213, 9.239, 18.628], [8.218, 7.376, 24.536], [2.963, 3.878, 24.54], [4.698, 7.325, 20.908], [5.775, 3.88, 24.488], [9.941, 3.904, 20.89], [8.215, 3.878, 24.532], [1.813, 9.126, 24.113], [4.656, 5.653, 18.906], [0.521, 7.377, 24.481], [4.762, 2.178, 18.954], [7.497, 2.286, 18.853], [6.01, 5.609, 20.395], [9.987, 0.32, 20.853], [0.906, 2.075, 20.4], [0.564, 5.622, 22.524], [2.378, 7.269, 17.197], [1.814, 5.625, 24.112], [7.07, 5.628, 24.113], [2.006, 3.816, 20.676], [8.79, 0.865, 16.792], [4.656, 9.022, 18.985], [9.651, 0.378, 23.007], [3.286, 9.13, 22.728], [2.962, 0.378, 24.543], [3.286, 5.629, 22.726], [0.561, 2.126, 22.526], [8.217, 0.376, 24.535], [4.402, 0.378, 23.019], [1.95, 7.397, 20.482], [6.029, 9.194, 20.4], [1.015, 8.772, 17.089], [3.421, 7.358, 19.053], [4.402, 3.88, 23.016], [7.18, 7.457, 20.412], [3.457, 3.804, 19.146], [4.687, 3.918, 20.857], [0.563, 9.123, 22.526], [8.534, 2.127, 22.719], [1.815, 2.127, 24.112], [2.96, 7.378, 24.541], [0.864, 5.563, 20.448], [7.607, 9.608, 16.287], [10.43, 6.999, 16.617], [3.047, 4.242, 16.889], [10.372, 1.932, 16.1], [3.41, 0.713, 15.37], [6.019, 1.945, 10.92], [6.342, 6.489, 14.796], [9.816, 7.164, 14.506], [4.059, 0.167, 17.104], [9.44, 8.944, 15.43], [2.161, 5.448, 18.873], [7.176, 0.35, 20.565], [1.485, 10.331, 15.988], [4.646, 2.533, 15.642], [6.497, 10.47, 14.827], [1.174, 5.398, 14.982], [8.62, 7.317, 18.926], [8.71, 0.507, 19.044], [10.182, 5.433, 18.783], [2.176, 9.284, 18.723], [2.033, 0.36, 20.64], [7.514, 5.494, 18.831], [1.469, 3.173, 13.506]]}, "structure_after_r2SCAN": {"cell_angstrom": [10.5, 10.5, 30.0], "elements": "O O Si O O O O O O O Si O O O Si Si O O Si Si O O Si Si O O Si O Si Si O Si Si Si Si Si O Si Si O Si O Si O O O O O Si O O O O O O Si O O O O O O O Si O O Si O O O O O O Hf Hf Hf O O O Hf O O O O O Hf O O O Hf Hf Hf O O O Hf O O O O O Hf O O O O O O O Hf O O O O Hf O Hf O O Hf Hf O O O Hf O O O O O Hf O Hf Hf Hf Hf O Hf O O O Hf O Hf In O O Po Po Po Po Po O O O O O O O O Po In O O O O O", "tags": "10100010110100101111011010000011100011111111101011110000100000100001011122112221211122111112122221211212212122121111121221112222222111121112222111111111111111111111111", "positions_angstrom": [[8.462, 8.749, 10.342], [10.096, 2.97, 6.381], [1.05, 10.002, 11.59], [10.276, 7.886, 8.504], [8.275, 9.634, 7.861], [0.673, 5.413, 7.623], [8.359, 4.947, 10.67], [6.567, 9.819, 5.716], [1.139, 6.345, 10.066], [0.762, 0.957, 12.185], [7.968, 6.648, 6.73], [8.308, 7.584, 12.822], [10.433, 0.871, 7.926], [6.603, 4.826, 8.722], [4.763, 7.24, 10.9], [10.237, 1.318, 6.371], [3.7, 9.228, 14.407], [7.783, 10.124, 12.434], [6.542, 0.317, 13.242], [2.224, 5.47, 10.866], [8.426, 7.992, 5.874], [3.85, 2.191, 11.4], [4.267, 4.085, 15.518], [3.906, 7.888, 8.28], [3.61, 4.677, 14.118], [9.047, 0.356, 5.747], [1.273, 0.52, 8.757], [5.052, 3.951, 6.901], [8.095, 9.594, 6.248], [8.754, 8.41, 8.813], [5.899, 4.072, 11.142], [3.945, 9.268, 12.826], [3.108, 2.635, 10.07], [2.573, 0.771, 6.217], [4.541, 2.48, 7.352], [5.128, 10.182, 6.381], [2.528, 9.488, 12.041], [0.25, 2.372, 12.792], [8.697, 8.879, 11.943], [4.33, 8.357, 9.785], [6.798, 5.148, 10.305], [4.659, 7.876, 12.378], [2.043, 4.593, 13.72], [2.412, 4.076, 10.112], [1.722, 5.462, 12.391], [2.347, 10.496, 7.652], [6.588, 1.904, 12.855], [4.578, 6.407, 8.131], [9.095, 3.509, 10.332], [10.189, 3.247, 11.522], [6.241, 6.618, 10.71], [8.024, 2.317, 10.323], [7.896, 7.128, 8.299], [5.435, 1.147, 7.063], [3.135, 2.264, 6.555], [9.962, 4.317, 7.344], [9.762, 2.209, 14.063], [4.354, 2.448, 8.958], [2.32, 7.533, 8.041], [6.473, 6.124, 6.373], [8.878, 5.3, 6.62], [1.109, 0.936, 5.536], [3.698, 6.073, 10.822], [0.96, 6.769, 8.517], [9.624, 3.639, 8.79], [4.681, 8.892, 7.267], [5.628, 5.337, 7.524], [1.878, 1.79, 9.493], [3.78, 10.468, 5.457], [10.331, 9.056, 12.14], [8.321, 5.894, 15.009], [0.982, 9.97, 9.958], [6.098, 5.631, 22.304], [7.353, 2.129, 23.885], [9.001, 3.857, 18.898], [6.448, 2.186, 20.184], [8.821, 5.633, 22.49], [6.099, 2.13, 22.303], [6.061, 0.38, 24.26], [1.33, 5.518, 16.933], [6.059, 7.386, 24.259], [10.412, 2.075, 18.568], [4.964, 0.373, 20.628], [6.503, 7.793, 16.044], [0.806, 3.882, 24.251], [9.937, 7.381, 22.778], [7.696, 9.297, 18.257], [5.11, 10.375, 12.488], [7.515, 3.945, 20.462], [3.808, 0.455, 18.914], [1.126, 9.219, 20.208], [7.355, 9.128, 23.885], [10.177, 7.402, 20.548], [3.573, 2.132, 22.499], [6.101, 9.126, 22.302], [9.936, 3.881, 22.777], [0.807, 0.381, 24.252], [5.598, 5.023, 15.775], [8.823, 9.13, 22.491], [2.554, 2.11, 18.588], [10.001, 3.954, 16.847], [4.685, 7.384, 22.789], [10.461, 9.214, 18.439], [8.502, 7.38, 24.308], [3.248, 3.882, 24.311], [4.959, 7.329, 20.66], [6.06, 3.884, 24.26], [10.228, 3.88, 20.57], [8.5, 3.881, 24.304], [2.098, 9.13, 23.885], [4.943, 5.654, 18.677], [0.806, 7.381, 24.252], [5.047, 2.182, 18.736], [7.811, 2.293, 18.632], [6.315, 5.614, 20.163], [10.264, 0.339, 20.621], [1.177, 2.081, 20.166], [0.849, 5.625, 22.295], [2.569, 7.257, 16.987], [2.099, 5.629, 23.884], [7.354, 5.631, 23.885], [2.29, 3.815, 20.47], [8.956, 0.807, 16.617], [4.931, 9.034, 18.76], [9.936, 0.382, 22.779], [3.571, 9.134, 22.499], [3.247, 0.382, 24.314], [3.571, 5.633, 22.498], [0.846, 2.129, 22.297], [8.502, 0.38, 24.306], [4.687, 0.382, 22.79], [2.235, 7.418, 20.296], [6.312, 9.197, 20.182], [1.285, 8.838, 16.93], [3.72, 7.356, 18.882], [4.687, 3.884, 22.788], [7.468, 7.46, 20.24], [3.726, 3.815, 18.952], [4.973, 3.927, 20.628], [0.848, 9.127, 22.297], [8.819, 2.13, 22.491], [2.1, 2.131, 23.883], [3.245, 7.382, 24.312], [1.162, 5.585, 20.265], [7.604, 9.628, 16.16], [10.625, 7.138, 16.409], [3.152, 4.256, 16.707], [10.418, 2.073, 16.13], [3.52, 0.712, 15.221], [6.014, 2.061, 10.941], [6.393, 6.471, 14.635], [9.795, 7.152, 14.39], [4.234, 0.156, 16.906], [9.312, 8.922, 15.134], [2.451, 5.48, 18.706], [7.451, 0.366, 20.367], [1.589, 10.499, 15.892], [4.651, 2.549, 15.389], [6.407, 10.534, 14.785], [1.148, 5.197, 14.907], [8.924, 7.338, 18.745], [8.96, 0.477, 18.854], [10.478, 5.632, 18.607], [2.45, 9.272, 18.527], [2.307, 0.372, 20.429], [7.814, 5.538, 18.583], [1.623, 3.056, 13.39]]}, "run_times": ["melt and quench of 2 cells with the learned potential PET-MAD, 64 runs (167 atoms): 2,156 to 4,934 s each on 4 vCPUs (AMD EPYC, Intel Xeon).", "r²SCAN relaxation, 125 runs (167 atoms): 555 to 2,486 s each on 16 vCPUs (AMD EPYC, Intel Xeon).", "HSE06 single point, 4 runs (167 atoms): 668 to 1,699 s each on 16 vCPUs (AMD EPYC, Intel Xeon)."]}